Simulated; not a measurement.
{"formula": "PdGeS3", "space_group": "C2/m", "property": "dielectric response", "method": {"name": "r²SCAN perturbation theory for the field, and r²SCAN+rVV10 finite displacements for the vibrations, at 0 K", "program": "dft", "known_error": "In our tests against measurements, in r²SCAN, electronic permittivities over 5, in transition metals' compounds, were typically 16% too high (12 crystals), and static ones under 20 in those compounds were 13% off (10, mostly measured at room temperature)."}, "notes": ["In our tests on crystals that have gaps under 1.5 eV and no Pb or Bi, the electronic permittivity was up to 40% off.", "The indices and the reflectance, at normal incidence, hold well below the gap and above the vibrations, and the polarisability is by Clausius and Mossotti's relation. A single permittivity is a mean over directions, and the single index and the reflectance follow from the mean electronic permittivity. The principal indices are listed lowest first, and the birefringence is their spread.", "Tensors have x along a and y in the plane of a and b, and a Born tensor is that of the atom at its site's listed position, with a row for each direction of the field. An element's sites are numbered in the structure's order.", "The listed frequencies are harmonic, at Γ and transverse, with each degenerate set given once. Stability away from Γ wasn't calculated.", "The remaining notes are on the crystal's structure and ground state.", "The gap in r²SCAN+rVV10 is typically 20 to 30% too narrow, by our tests."], "structure": {"cell": {"a": 14.185, "b": 3.462, "c": 9.102, "beta": 106.76}, "sites": [["Pd", "4i", 0.1137, 0, 0.4724], ["Ge", "4i", 0.4145, 0, 0.1917], ["S", "4i", 0.1289, 0, 0.9679], ["S", "4i", 0.3227, 0, 0.3543], ["S", "4i", 0.4221, 0, 0.7073]], "relaxed_in": "r²SCAN+rVV10", "starting_structure": "a calculated one from the Materials Project"}, "values": {"static_permittivity": 8.21, "electronic_permittivity": 7.17, "ionic_permittivity": 1.03, "refractive_index": 2.68, "principal_refractive_indices": [2.34, 2.596, 3.05], "birefringence": 0.71, "reflectance_below_the_gap": 0.208, "electronic_polarisability_Å3_per_formula_unit": 17.2, "static_permittivity_tensor": [[5.94, 0, 0.08], [0, 11.2, 0], [0.08, 0, 7.47]], "electronic_permittivity_tensor": [[5.48, 0, 0.1], [0, 9.3, 0], [0.1, 0, 6.73]], "born_charges_e": [{"site": "Pd", "mean": 0.78, "tensor": [[0.07, 0, 0.04], [0, 1.92, 0], [0.13, 0, 0.33]]}, {"site": "Ge", "mean": 2.53, "tensor": [[1.88, 0, 0.01], [0, 3.1, 0], [0.06, 0, 2.62]]}, {"site": "S1", "mean": -1.55, "tensor": [[-0.56, 0, -0.1], [0, -2.76, 0], [-0.14, 0, -1.32]]}, {"site": "S2", "mean": -0.87, "tensor": [[-0.5, 0, 0.24], [0, -1.19, 0], [0.32, 0, -0.92]]}, {"site": "S3", "mean": -0.89, "tensor": [[-0.89, 0, -0.19], [0, -1.07, 0], [-0.37, 0, -0.71]]}], "infrared_active_frequencies_cm-1": [99, 109, 137, 147, 281, 288, 307, 336, 352, 367, 406, 420], "permittivity_that_each_adds": [0.01, 0.01, 0.05, 0.06, 0.01, 0.0, 0.02, 0.44, 0.03, 0.18, 0.15, 0.06], "other_optical_frequencies_cm-1": [51, 54, 59, 71, 88, 134, 155, 289, 291, 309, 337, 366, 373, 379, 429], "highest_polar_longitudinal_frequency_cm-1": 428}, "ground_state": {"method": "r²SCAN+rVV10", "program": "dft", "energy_above_hull_meV_per_atom": 0, "magnetic_order": "none"}, "notes_on_the_results": {"notes": ["Of the 1.03 that the ions add to the mean permittivity, 0.44 comes from the vibration at 336 cm⁻¹ (kinetic energy 65% S and 26% Pd), 0.18 from that at 367 cm⁻¹ (75% S and 20% Ge) and 0.15 from that at 406 cm⁻¹ (63% S and 37% Ge). The polar vibrations' mean frequency, weighted by what each adds and taken over inverse squares, is 280 cm⁻¹. That leaves out those under 137 cm⁻¹, which together add only 0.02.", "The lowest optical vibration's kinetic energy is 49% Ge, 41% S and 11% Pd, and the highest one's 64% S and 36% Ge.", "The structure's symmetry forbids piezoelectricity."]}, "run_times": {"this_property": ["r²SCAN+rVV10 finite-difference Γ-point phonons with their ground state (10 atoms, 81 k-points): 3.6 min on 16 vCPUs (AMD EPYC).", "r²SCAN DFPT permittivity and Born charges with their ground state (10 atoms, 81 k-points, 160-point k-mesh for the field's response in a reduced basis): 2.7 min on 16 vCPUs (Intel Xeon).", "Together these used 1.7 vCPU-hours."]}}